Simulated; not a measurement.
{"formula": "Ba3Rh(CN)3", "space_group": "P6_3/m", "property": "dielectric response", "method": {"name": "r²SCAN perturbation theory, at 0 K", "program": "dft"}, "notes": ["In our tests on crystals that have gaps under 1.5 eV and no Pb or Bi, the electronic permittivity was up to 40% off.", "The indices and the reflectance, at normal incidence, hold well below the gap and above the vibrations, and the polarisability is by Clausius and Mossotti's relation. A single permittivity is a mean over directions, and the single index and the reflectance follow from the mean electronic permittivity. The principal indices are listed lowest first, and the birefringence is their spread.", "Tensors have x along a and y in the plane of a and b, and a Born tensor is that of the atom at its site's listed position, with a row for each direction of the field.", "The listed frequencies are harmonic, at Γ and transverse, with each degenerate set given once. Stability away from Γ wasn't calculated."], "caution": "Some of these results are doubtful; see the notes after them.", "structure": {"cell": {"a": 9.269, "c": 5.818}, "sites": [["Ba", "6h", 0.3755, 0.0688, 0.25], ["Rh", "2c", "1/3", "2/3", 0.25], ["C", "6h", 0.1458, 0.698, 0.25], ["N", "6h", 0.0286, 0.7244, 0.25]], "relaxed_in": "r²SCAN", "starting_structure": "a calculated one from the Materials Project"}, "values": {"static_permittivity": 13.7, "electronic_permittivity": 6.08, "ionic_permittivity": 7.66, "refractive_index": 2.46, "principal_refractive_indices": [2.332, 2.529, 2.529], "birefringence": 0.198, "reflectance_below_the_gap": 0.179, "electronic_polarisability_Å3_per_formula_unit": 32.5, "static_permittivity_tensor": [[14.7, 0, 0], [0, 14.7, 0], [0, 0, 11.8]], "electronic_permittivity_tensor": [[6.4, 0, 0], [0, 6.4, 0], [0, 0, 5.44]], "born_charges_e": [{"site": "Ba", "mean": 2.49, "tensor": [[1.74, -1.06, 0], [-1.5, 3.25, 0], [0, 0, 2.48]]}, {"site": "Rh", "mean": -4.01, "tensor": [[-3.73, -0.07, 0], [0.07, -3.73, 0], [0, 0, -4.57]]}, {"site": "C", "mean": 1.68, "tensor": [[3.74, -0.59, 0], [-0.03, 0.59, 0], [0, 0, 0.7]]}, {"site": "N", "mean": -2.83, "tensor": [[-5.27, -0.08, 0], [-0.26, -1.56, 0], [0, 0, -1.66]]}], "infrared_active_frequencies_cm-1": [73, 104, 123, 165, 207, 484, 536, 550, 1722], "permittivity_that_each_adds": [0.11, 1.14, 3.23, 1.82, 0.87, 0.06, 0.12, 0.1, 0.23], "other_optical_frequencies_cm-1": [51, 52, 63, 65, 67, 72, 75, 86, 108, 110, 116, 145, 164, 173, 205, 209, 215, 375, 377, 485, 486, 487, 507, 508, 535, 551, 1694, 1767, 1781], "highest_polar_longitudinal_frequency_cm-1": 1768}, "measured": ["Measured: highest zone-centre phonon 1728 cm⁻¹ (powder, Raman spectroscopy)."], "ground_state": {"method": "r²SCAN", "program": "dft", "energy_above_hull_meV_per_atom": 0, "magnetic_order": "none"}, "notes_on_the_results": {"notes": ["The k-mesh may be coarse for the vibrations. It wasn't refined further, since a small error in their forces would change the static permittivity by under 4%.", "The least direct gap is only 1.15 eV in r²SCAN, whose gaps are usually too narrow, so the electronic permittivity and the figures that follow from it may be too large. In our tests r²SCAN's ε∞ was 7% above measurement in GaAs, but 29% in Cu₂O, whose band edge has d states.", "Of the 7.66 that the ions add to the mean permittivity, 3.23 comes from the vibration at 123 cm⁻¹ (kinetic energy 41% Rh, 36% Ba and 16% N), 1.82 from that at 165 cm⁻¹ (77% N) and 1.14 from that at 104 cm⁻¹ (78% Rh and 19% Ba). The lowest vibration that adds 0.1 or more is at 73 cm⁻¹ (89% Ba), and adds 0.11. The polar vibrations' mean frequency, weighted by what each adds and taken over inverse squares, is 134 cm⁻¹.", "The lowest optical vibration's kinetic energy is 95% Ba, and the highest one's 58% C and 42% N.", "The structure's symmetry forbids piezoelectricity.", "The remaining notes are on the crystal's structure and ground state.", "At its size, the gap in r²SCAN is typically 20 to 40% too narrow, by our tests, and can be under half the real one."], "on_the_method": {"known_error": "In our tests against measurements, in r²SCAN, electronic permittivities over 5, in transition metals' compounds, were typically 16% too high (12 crystals), and static ones under 20 in those compounds were 13% off (10, mostly measured at room temperature)."}}, "run_times": {"this_property": ["r²SCAN DFPT Γ-point phonons, permittivity and Born charges with their ground state (20 atoms, 96 k-points, further k-points of its own for the field's response): 1.8 min on 16 vCPUs (AMD EPYC)."]}}